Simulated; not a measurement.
{"formula": "ScHf2Te4", "space_group": "C2/m", "property": "electric field gradients and quadrupole couplings", "method": {"name": "r²SCAN+rVV10", "program": "dft", "known_error": "In our tests on 74 crystals, 83 quadrupole couplings of various elements lay typically 10% from the measured ones, and within 25% four times in five, though small ones can be far off."}, "notes": ["The gradients are for atoms at rest. Vzz is the tensor's principal value of largest size. A coupling is the size of eQVzz/h, for the isotope's tabulated quadrupole moment Q (Stone, IAEA, INDC(NDS)-0833, 2021). A site's number counts its element's sites in the structure's order.", "Spin–orbit coupling is left out, which can move the gradients at and beside Hf and Te. In our tests it moved some heavy elements' by next to nothing, and Bi's in Bi₂Se₃ by over half."], "caution": "Some of these results are doubtful; see the notes after them.", "structure": {"cell": {"a": 15.172, "b": 3.932, "c": 7.088, "beta": 117.11}, "sites": [["Sc", "2a", 0, 0, 0], ["Hf", "4i", 0.2505, 0, 0.2989], ["Te", "4i", 0.1071, 0, 0.4532], ["Te", "4i", 0.3635, 0, 0.033]], "relaxed_in": "r²SCAN+rVV10", "starting_structure": "a calculated one from the Alexandria database"}, "values": {"sites": {"Sc": {"Vzz_1e21_V_per_m2": -3.34, "asymmetry": 0.58, "Vzz_axis": "at 51° to its shortest bond (to Te)", "isotope": "45Sc", "quadrupole_coupling_size_MHz": 17.8, "highest_NQR_line_MHz": 3.68}, "Hf": {"Vzz_1e21_V_per_m2": -9.34, "asymmetry": 0.32, "isotope": "177Hf", "quadrupole_coupling_size_MHz": 761, "highest_NQR_line_MHz": 161}, "Te1": {"Vzz_1e21_V_per_m2": 4.48, "asymmetry": 0.76}, "Te2": {"Vzz_1e21_V_per_m2": -2.84, "asymmetry": 0.6}}}, "ground_state": {"method": "r²SCAN+rVV10", "program": "dft", "energy_above_hull_meV_per_atom": 9, "magnetic_order": "none"}, "notes_on_the_results": {"notes": ["At Hf, Te1 and Te2, a coarser mesh of k-points may change the gradient by up to a quarter, or by 0.04 × 10²¹ V/m² where it is small."]}, "run_times": {"this_property": ["r²SCAN+rVV10 single point with electric field gradients, 2 runs (7 atoms): 23 s (1,024 k-points) and 39 s (2,160 k-points) on 16 vCPUs (AMD EPYC)."]}}